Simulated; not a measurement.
{"formula": "CH5B9Br5Cs", "space_group": "P4/nmm", "property": "one free layer's structure and bands, and the energy to peel it off the crystal", "method": {"name": "r²SCAN+rVV10, with HSE06 for the gap that is marked so", "program": "dft", "known_error": "In our tests its exfoliation energies lay within the wide scatter of measurements for three crystals and 35% under the one measurement for a fourth, the gaps of 11 monolayers were on average a fifth narrower than tunnelling spectra give on a substrate (which itself narrows them), and the ionisation energies of three dichalcogenides were within 0.15 eV of the usual values on a substrate, so that with the narrow gaps their affinities came out 0.4 to 0.6 eV too large, while wide-gap BN's ionisation energy was 1.5 eV too small. Those tests were all without HSE06."}, "notes": ["The layer's values leave out spin–orbit coupling.", "The shortest contact between the crystal's layers is H–H.", "The layer was relaxed with about 14 Å of vacuum between its images, keeping its symmetry, and wasn't tested for distortions or unstable vibrations. Its cell is converged to about 0.3% by its stress, with any steps made between relaxations in fixed cells.", "The space group and the ground state are the bulk crystal's, as are the sizes of the errors in the later notes, though their warnings about the method hold for the layer too.", "The remaining notes are on the crystal's structure and ground state.", "The gap in r²SCAN+rVV10 is typically 20 to 30% too narrow, by our tests."], "caution": "Some of these results are doubtful; see the notes after them.", "structure": {"free_layer": {"layer_group_in_its_standard_setting": "p4/nmm", "cell": {"a": 8.315, "b": 8.315, "gamma": 90.0}, "columns": ["element", "x", "y", "height_Å"], "atoms": [["Cs", 0.0, 0.5, 0.0], ["Cs", 0.5, 0.0, 0.0], ["B", 0.3432, 0.5, -4.641], ["B", 0.5, 0.3432, -4.641], ["B", 0.5, 0.6568, -4.641], ["B", 0.6568, 0.5, -4.641], ["B", 0.3898, 0.3898, -3.135], ["B", 0.3898, 0.6102, -3.135], ["B", 0.6102, 0.3898, -3.135], ["B", 0.6102, 0.6102, -3.135], ["B", 0.5, 0.5, -2.06], ["B", 0.0, 0.0, 2.06], ["B", 0.1102, 0.1102, 3.135], ["B", 0.1102, 0.8898, 3.135], ["B", 0.8898, 0.1102, 3.135], ["B", 0.8898, 0.8898, 3.135], ["B", 0.0, 0.1568, 4.641], ["B", 0.0, 0.8432, 4.641], ["B", 0.1568, 0.0, 4.641], ["B", 0.8432, 0.0, 4.641], ["C", 0.5, 0.5, -5.566], ["C", 0.0, 0.0, 5.566], ["H", 0.5, 0.5, -6.642], ["H", 0.2121, 0.5, -5.102], ["H", 0.5, 0.2121, -5.102], ["H", 0.5, 0.7879, -5.102], ["H", 0.7879, 0.5, -5.102], ["H", 0.0, 0.2879, 5.102], ["H", 0.0, 0.7121, 5.102], ["H", 0.2879, 0.0, 5.102], ["H", 0.7121, 0.0, 5.102], ["H", 0.0, 0.0, 6.642], ["Br", 0.2343, 0.2343, -2.417], ["Br", 0.2343, 0.7657, -2.417], ["Br", 0.7657, 0.2343, -2.417], ["Br", 0.7657, 0.7657, -2.417], ["Br", 0.5, 0.5, -0.123], ["Br", 0.0, 0.0, 0.123], ["Br", 0.2657, 0.2657, 2.417], ["Br", 0.2657, 0.7343, 2.417], ["Br", 0.7343, 0.2657, 2.417], ["Br", 0.7343, 0.7343, 2.417]], "relaxed_in": "r²SCAN+rVV10"}, "bulk_crystal": {"origin_choice": 2, "cell": {"a": 8.376, "c": 10.393}, "sites": [["Cs", "2a", 0.75, 0.25, 0], ["B", "2c", 0.25, 0.25, 0.1943], ["B", "8i", 0.25, 0.0943, 0.4428], ["B", "8j", 0.1407, 0.1407, 0.2979], ["C", "2c", 0.25, 0.25, 0.5313], ["H", "2c", 0.25, 0.25, 0.6348], ["H", "8i", 0.25, 0.5356, 0.4875], ["Br", "2c", 0.25, 0.25, 0.0078], ["Br", "8j", 0.0134, 0.0134, 0.773]], "relaxed_in": "r²SCAN+rVV10", "starting_structure": "a measured one from the Crystallography Open Database"}}, "values": {"exfoliation_energy_meV_per_Å2": 13.0, "exfoliation_energy_meV_per_atom": 22, "layer_band_gap_eV": 3.95, "layer_gap_is_direct": false, "layer_least_direct_gap_eV": 4.05, "layer_valence_top_at": "M", "layer_conduction_bottom_at": "Γ", "layer_band_gap_hse06_eV": 4.69, "layer_ionisation_energy_eV": 6.34, "layer_electron_affinity_eV": 2.39, "layer_magnetic_order": "none", "layer_thickness_between_outermost_nuclei_Å": 13.28, "layer_strain_when_freed_percent": -0.7, "layer_spacing_in_the_crystal_Å": 10.39, "shortest_contact_between_layers_Å": 2.55}, "ground_state": {"method": "r²SCAN+rVV10", "program": "dft", "energy_above_hull_meV_per_atom": 52, "magnetic_order": "none"}, "notes_on_the_results": {"notes": ["Where the edges lie is less sure than the gap, since other valleys may come close.", "In HSE06, by the DFT code, at the same positions and without spin–orbit coupling, the layer's gap is 4.69 eV, indirect by 0.10 eV. The crystal's gap in HSE06 is 4.51 eV."]}, "run_times": {"this_property": ["r²SCAN+rVV10 single point, 4 runs (42 atoms): from 8 s (3×3×3 k-mesh) to 14 s (9 k-points, cell with vacuum) on 16 vCPUs (AMD EPYC), summing to 44 s.", "r²SCAN+rVV10 relaxation in a fixed cell, 3 runs (42 atoms, 9 k-points, cell with vacuum): from 14 s (4 steps) to 22 s (5 steps) on 16 vCPUs (AMD EPYC), summing to 54 s.", "r²SCAN+rVV10 single point with band energies, 2 runs (42 atoms, 9 k-points, cell with vacuum): 24 s (bands at 12 k-points) and 26 s (bands at 18 k-points) on 16 vCPUs (AMD EPYC).", "HSE06 single point with band energies (42 atoms, 4 k-points, bands at 1 k-point, cell with vacuum): 34 s on 32 vCPUs (AMD EPYC).", "HSE06 single point with band energies (42 atoms, 8 k-points, bands at 1 k-point): 20 s on 16 vCPUs (AMD EPYC).", "Together these used 63 vCPU-minutes."]}}